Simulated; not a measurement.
{"material": "amorphous Y₀.₇La₀.₃O₀.₉₁N₀.₃₉ on GaN", "family": "amorphous insulators on GaN and silicon carbide", "design": {"channel": "GaN", "host": "Y", "guest": "La", "share": 0.3, "nitrogen": 0.3}, "what": "one cell of amorphous Y₀.₇La₀.₃O₀.₉₁N₀.₃₉", "formula": "La13Y30N17O39", "method": "Quenched from the melt with the learned potential PET-MAD, which also gave the vibrations, and relaxed with its cell in r²SCAN (our DFT code). The gap with vibrations is from one snapshot, so its difference from the gap at rest is noisy. A gap is at Γ. It passes over one filled level for every 20 anions, and up to as many empty ones that are spread over fewer than ten atoms. The optical permittivity is from r²SCAN in VASP.", "check_against_measurements": {"summary": "Barriers for holes were compared with 18 photoemission values from three groups, mostly of simple oxides on GaN. A change of insulator within one group's values was 0.63 eV off, against 1.03 eV for predicting no change, but among the metal oxides alone it was hardly better than predicting no change. Barriers for electrons failed the same check (1.6 eV off, no better than no change), and oxynitrides, the interface's own dipole and the other properties are unchecked.", "properties": {"barrier for holes": {"bar": "missed, with an error in a change of 0.63 eV, where 0.5 was allowed and predicting no change gives 1.03", "least_change_taken_as_resolved": "0.65 eV"}}, "failed": {"barrier for electrons": "an error in a change of 1.63 eV, against a bar of 0.50 and 1.60 for predicting no change"}}, "known_limit": "Against 12 measured cases on GaN and SiC, ten of this method's conduction edges were within about 0.8 eV, as often high as low. MgO's was about 3 eV too low, and that of an oxide of Al and Ti 1.5 eV too high. So a change in the barrier for electrons between insulators was no better than predicting none.", "caveats": ["By our own rule, a cell is partly crystallised if its cations' strongest Bragg peak is over half a perfect crystal's. Glassy ones have 0.15 to 0.4 of it, and some lie between.", "The hybrid's gaps of these glasses can miss those of real films by about 2 eV either way. Silica's is 9.9 eV against a measured 8.9 (Afanas'ev and Stesmans, 2000), and MgO's barriers on GaN are 2.3 eV for holes and 0.1 for electrons, against a measured 1.2 and 2.8 (Supardan and colleagues, 2019)."], "quench_ps": 13.8, "partly_crystallised": false, "density_g_cm3": 5.228, "optical_permittivity_zz": 4.842, "gap_ev": {"r2scan": 2.226, "hse06": 2.915, "dielectric_dependent_pbe0": 3.326, "dielectric_dependent_pbe0_with_vibrations": 3.168}, "cations": {"La": {"anions_around": 5.385, "median_bond_angstrom": 2.452}, "Y": {"anions_around": 5.6, "median_bond_angstrom": 2.293}}, "largest_force_left_ev_angstrom": 0.093, "structure_from_learned_potential": {"lattice_angstrom": [[11.979, 0.0, 0.0], [0.0, 11.979, 0.0], [0.0, 0.0, 11.979]], "sites_fractional": [["O", 0.7343, 0.803, 0.2824], ["La", 0.8874, 0.3431, 0.9584], ["Y", 0.4865, 0.7217, 0.9524], ["La", 0.8309, 0.9543, 0.2204], ["O", 0.1576, 0.8729, 0.5735], ["O", 0.8252, 0.3552, 0.5282], ["Y", 0.8035, 0.7273, 0.4299], ["La", 0.4222, 0.3973, 0.2844], ["La", 0.7955, 0.4486, 0.7107], ["Y", 0.4538, 0.3478, 0.5827], ["O", 0.4712, 0.6183, 0.1066], ["N", 0.5088, 0.5528, 0.8575], ["Y", 0.3686, 0.6829, 0.257], ["Y", 0.3291, 0.9642, 0.914], ["O", 0.7371, 0.3393, 0.2856], ["O", 0.2536, 0.3664, 0.7893], ["O", 0.7345, 0.0975, 0.319], ["O", 0.0865, 0.6161, 0.4505], ["Y", 0.0924, 0.449, 0.7273], ["N", 0.0939, 0.3455, 0.5704], ["Y", 0.4662, 0.2064, 0.8504], ["La", 0.0614, 0.1792, 0.174], ["O", 0.3187, 0.3754, 0.4582], ["O", 0.0207, 0.5418, 0.174], ["N", 0.9483, 0.3362, 0.7837], ["Y", 0.8687, 0.4562, 0.2286], ["O", 0.2134, 0.045, 0.1797], ["Y", 0.7124, 0.069, 0.9192], ["O", 0.2397, 0.2873, 0.2266], ["Y", 0.0696, 0.6864, 0.2798], ["N", 0.9109, 0.0894, 0.5238], ["O", 0.263, 0.5357, 0.2883], ["Y", 0.1674, 0.2754, 0.4097], ["O", 0.0059, 0.7937, 0.8144], ["Y", 0.6739, 0.4601, 0.4317], ["N", 0.5448, 0.0418, 0.8589], ["N", 0.4716, 0.0807, 0.2424], ["Y", 0.5095, 0.9781, 0.6864], ["O", 0.1702, 0.542, 0.9294], ["Y", 0.3505, 0.1749, 0.1277], ["N", 0.7958, 0.5101, 0.901], ["Y", 0.1356, 0.7231, 0.9221], ["Y", 0.9726, 0.4638, 0.4769], ["O", 0.1923, 0.6138, 0.6802], ["Y", 0.2618, 0.5534, 0.4947], ["N", 0.0717, 0.2986, 0.031], ["La", 0.1709, 0.4529, 0.1095], ["O", 0.1785, 0.0917, 0.4359], ["O", 0.3311, 0.9478, 0.7337], ["La", 0.6425, 0.2102, 0.1677], ["O", 0.6951, 0.0247, 0.0927], ["N", 0.3214, 0.1477, 0.9442], ["Y", 0.5438, 0.9272, 0.1491], ["N", 0.1022, 0.1035, 0.7627], ["O", 0.3524, 0.7095, 0.4665], ["N", 0.4944, 0.7864, 0.668], ["O", 0.221, 0.785, 0.2287], ["N", 0.4392, 0.1772, 0.6619], ["N", 0.8384, 0.5583, 0.3737], ["La", 0.3145, 0.9535, 0.3285], ["N", 0.993, 0.3098, 0.3215], ["N", 0.4883, 0.8199, 0.2892], ["O", 0.4196, 0.8708, 0.0368], ["O", 0.0188, 0.7457, 0.0658], ["O", 0.9475, 0.5475, 0.6451], ["Y", 0.0382, 0.9613, 0.4604], ["Y", 0.8451, 0.2236, 0.4028], ["Y", 0.0105, 0.9772, 0.8677], ["Y", 0.1019, 0.9015, 0.1318], ["N", 0.4852, 0.3181, 0.1041], ["La", 0.8321, 0.6708, 0.9957], ["Y", 0.6273, 0.6679, 0.2109], ["O", 0.618, 0.444, 0.611], ["La", 0.2576, 0.0826, 0.6245], ["O", 0.5437, 0.3059, 0.4247], ["La", 0.5558, 0.104, 0.427], ["O", 0.7433, 0.5513, 0.1263], ["La", 0.5997, 0.4607, 0.0016], ["Y", 0.1712, 0.2338, 0.8809], ["O", 0.3146, 0.7284, 0.8538], ["Y", 0.3244, 0.5351, 0.8126], ["N", 0.9982, 0.8711, 0.2999], ["O", 0.9681, 0.0209, 0.0645], ["O", 0.1615, 0.9055, 0.9556], ["O", 0.4139, 0.9762, 0.4958], ["O", 0.5413, 0.5453, 0.3237], ["O", 0.7061, 0.2487, 0.9699], ["Y", 0.5221, 0.8014, 0.477], ["O", 0.6542, 0.6673, 0.5114], ["O", 0.3948, 0.5246, 0.6346], ["O", 0.6548, 0.7573, 0.0385], ["Y", 0.5514, 0.6081, 0.6732], ["Y", 0.9868, 0.2081, 0.6535], ["La", 0.0326, 0.7264, 0.6319], ["O", 0.8992, 0.8393, 0.5452], ["Y", 0.311, 0.7802, 0.6621], ["O", 0.8401, 0.0161, 0.7959], ["O", 0.6407, 0.9653, 0.5477], ["Y", 0.8062, 0.9754, 0.6182]]}, "structure_after_r2scan": {"lattice_angstrom": [[11.966, -0.37, 0.137], [-0.37, 12.068, 0.026], [0.137, 0.026, 11.747]], "sites_fractional": [["O", 0.7, 0.8355, 0.2848], ["La", 0.8778, 0.3142, 0.9588], ["Y", 0.529, 0.7783, 0.8683], ["La", 0.8237, 0.9715, 0.2274], ["O", 0.1572, 0.8575, 0.5674], ["O", 0.8149, 0.3535, 0.5183], ["Y", 0.8164, 0.7457, 0.4064], ["La", 0.4282, 0.4074, 0.2671], ["La", 0.7876, 0.4421, 0.718], ["Y", 0.4544, 0.3541, 0.5817], ["O", 0.4869, 0.5718, 0.1483], ["N", 0.5252, 0.5896, 0.8449], ["Y", 0.3505, 0.6906, 0.1524], ["Y", 0.338, 0.9507, 0.922], ["O", 0.7162, 0.3848, 0.2365], ["O", 0.2278, 0.3967, 0.8334], ["O", 0.7337, 0.1238, 0.3126], ["O", 0.1107, 0.5992, 0.4612], ["Y", 0.0863, 0.4379, 0.721], ["N", 0.083, 0.3283, 0.5718], ["Y", 0.4957, 0.1943, 0.8799], ["La", 0.0604, 0.1661, 0.1747], ["O", 0.3221, 0.373, 0.4498], ["O", 0.0243, 0.5213, 0.2051], ["N", 0.9314, 0.3293, 0.7811], ["Y", 0.8414, 0.5132, 0.1906], ["O", 0.2037, 0.0299, 0.1868], ["Y", 0.7129, 0.0192, 0.9183], ["O", 0.2432, 0.2831, 0.2259], ["Y", 0.0744, 0.6706, 0.293], ["N", 0.9116, 0.0715, 0.5273], ["O", 0.2732, 0.5491, 0.2719], ["Y", 0.168, 0.2638, 0.4147], ["O", 0.9886, 0.7856, 0.8213], ["Y", 0.683, 0.4438, 0.4255], ["N", 0.5367, 0.0133, 0.8669], ["N", 0.4649, 0.0611, 0.2416], ["Y", 0.5079, 0.0003, 0.6819], ["O", 0.2435, 0.594, 0.0093], ["Y", 0.3494, 0.1641, 0.1361], ["N", 0.8018, 0.4934, 0.9347], ["Y", 0.1401, 0.7163, 0.9173], ["Y", 0.9746, 0.4526, 0.4605], ["O", 0.1639, 0.6223, 0.7459], ["Y", 0.2921, 0.5564, 0.4642], ["N", 0.0677, 0.2819, 0.0282], ["La", 0.1664, 0.4408, 0.1198], ["O", 0.181, 0.0823, 0.4431], ["O", 0.3287, 0.9572, 0.7357], ["La", 0.6448, 0.2171, 0.1469], ["O", 0.6941, 0.0199, 0.1008], ["N", 0.3291, 0.1346, 0.9526], ["Y", 0.5443, 0.9147, 0.1608], ["N", 0.107, 0.1048, 0.7693], ["O", 0.3855, 0.706, 0.516], ["N", 0.5134, 0.808, 0.679], ["O", 0.2083, 0.7843, 0.2236], ["N", 0.4447, 0.192, 0.6811], ["N", 0.8444, 0.5707, 0.37], ["La", 0.3043, 0.9365, 0.3323], ["N", 0.0006, 0.2841, 0.3261], ["N", 0.4609, 0.7926, 0.2842], ["O", 0.433, 0.8348, 0.037], ["O", 0.0088, 0.7236, 0.0625], ["O", 0.9438, 0.5315, 0.6385], ["Y", 0.0366, 0.9505, 0.4663], ["Y", 0.8555, 0.2088, 0.4198], ["Y", 0.0121, 0.9693, 0.8702], ["Y", 0.0857, 0.8853, 0.1338], ["N", 0.489, 0.3042, 0.0866], ["La", 0.8361, 0.7007, 0.9642], ["Y", 0.5943, 0.6628, 0.2718], ["O", 0.6184, 0.4579, 0.6091], ["La", 0.2598, 0.0904, 0.6322], ["O", 0.5483, 0.3005, 0.4212], ["La", 0.5536, 0.1144, 0.4167], ["O", 0.7233, 0.6315, 0.128], ["La", 0.599, 0.4972, 0.0033], ["Y", 0.1872, 0.2291, 0.89], ["O", 0.3257, 0.7505, 0.8441], ["Y", 0.3321, 0.5543, 0.8319], ["N", 0.9761, 0.8507, 0.3099], ["O", 0.9603, 0.0002, 0.06], ["O", 0.1597, 0.8938, 0.9565], ["O", 0.411, 0.9767, 0.5003], ["O", 0.5258, 0.528, 0.386], ["O", 0.6916, 0.2093, 0.9449], ["Y", 0.5293, 0.8315, 0.4725], ["O", 0.6487, 0.7021, 0.4814], ["O", 0.3769, 0.5139, 0.6424], ["O", 0.7061, 0.8291, 0.9214], ["Y", 0.5344, 0.6197, 0.6293], ["Y", 0.9767, 0.1855, 0.6735], ["La", 0.0279, 0.7114, 0.6366], ["O", 0.8956, 0.8263, 0.5556], ["Y", 0.3133, 0.7927, 0.6628], ["O", 0.8553, 0.0312, 0.7849], ["O", 0.6432, 0.9894, 0.543], ["Y", 0.7982, 0.9564, 0.624]]}, "run_times": ["r²SCAN and HSE06 on the channel's crystal in our DFT code (4 atoms): 11 s on 16 vCPUs (Intel Xeon).", "melt, quench and vibrations of the glass with PET-MAD, 6 runs (99 atoms): 1,028 to 2,848 s each on 4 vCPUs (AMD EPYC, Intel Xeon).", "r²SCAN relaxation of the glass in our DFT code, 6 runs (99 atoms): 327 to 787 s each on 16 vCPUs (AMD EPYC, Intel Xeon).", "levels of the glass in our DFT code, once with HSE06 and twice with dielectric-dependent PBE0, 6 runs (99 atoms): 274 to 554 s each on 16 vCPUs (AMD EPYC, Intel Xeon).", "melt and quench of the insulator on the channel with PET-MAD, 10 runs (275 atoms): 1,090 to 7,419 s each on 16 vCPUs (AMD EPYC).", "r²SCAN relaxation of the stack in our DFT code, 10 runs (365 atoms): 474 to 1,886 s each on 16 vCPUs (AMD EPYC, Intel Xeon)."]}